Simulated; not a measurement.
{"formula": "AgBiO3", "space_group": "C2/m", "property": "band gap", "method": {"name": "HSE06, without phonons or spin–orbit coupling, but for the values that name the coupling", "program": "dft", "known_error": "In our tests on 80 compounds of Cu or Ag, HSE06 missed the measured gap by 0.35 eV on average, and was usually too narrow."}, "notes": ["HSE06's band edges were sought on its k-mesh, at points where the ground state's bands lie at or near their edges, and where its own levels pointed to a narrower gap. So a place that symmetry doesn't fix is usually taken from those bands, and is only rough.", "The change that spin–orbit coupling makes to the gap is from HSE06 made self-consistent with it.", "Coordinates of k are in the reciprocal axes of the conventional cell.", "The remaining notes are on the crystal's structure and ground state.", "r²SCAN puts Cu's and Ag's filled d levels too high, so such a compound's gap is typically 0.8 to 1.5 eV too narrow, and can close."], "caution": "Some of these results are doubtful; see the notes after them.", "values": {"band_gap_eV": 0.16, "gap_type": "indirect, but nearly direct", "valence_top_at": "near k = (0, 0.57, 0)", "conduction_bottom_at": "Γ", "least_direct_gap_eV": 0.18, "least_direct_gap_at": "Γ", "band_gap_with_spin_orbit_eV": 0.17, "least_direct_gap_with_spin_orbit_eV": 0.18}, "measured": ["Measured on AgBiO3 (R-3): band gap 0.87 eV (powder, UV-vis spectra).", "Measured on AgBiO3 (R-3): optical gap 0.8 eV (diffuse reflectance)."], "structure": {"cell": {"a": 5.718, "b": 9.786, "c": 6.095, "beta": 116.22}, "sites": [["Ag", "4i", 0.1723, 0, 0.3837], ["Bi", "4g", 0, 0.3306, 0], ["O", "4i", 0.4895, 0, 0.2218], ["O", "8j", 0.0886, 0.1845, 0.7903]], "relaxed_in": "r²SCAN", "starting_structure": "a calculated one from the Alexandria database"}, "ground_state": {"method": "r²SCAN", "program": "dft", "energy_above_hull_meV_per_atom": 60, "band_gap_eV": 0.0, "band_gap_with_spin_orbit_eV": 0.0, "magnetic_order": "none"}, "notes_on_the_results": {"notes": ["In so narrow a gap the coupling may have inverted the bands, which this calculation doesn't check."]}, "run_times": {"this_property": ["HSE06 single point with band energies, 6 runs (10 atoms): from 19 s (84 k-points, bands at 5 k-points) to 39 s (5×5×5 k-mesh, bands at 9 k-points) on 16 vCPUs (AMD EPYC), summing to 2.7 min.", "HSE06 single point, 2 runs (10 atoms): 17 s (84 k-points) and 29 s (5×5×5 k-mesh) on 16 vCPUs (AMD EPYC).", "HSE06+SOC single point with band energies, 3 runs (10 atoms, 84 k-points): from 2.4 min (bands at 5 k-points) to 2.8 min (bands at 2 k-points) on 16 vCPUs (AMD EPYC), summing to 7.8 min.", "Together these used 3.0 vCPU-hours."]}}